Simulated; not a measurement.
{"material": "amorphous SiO₂/largely crystalline HfO₂ with an oxide layer of Sm, at 3.6×10¹⁴ cations/cm²", "family": "thinner and thicker dipole layers between amorphous silica and largely crystalline hafnia", "design": {"dopant": "Sm", "codopant": null, "share": 50, "cations": 4}, "added_cations_1e14_per_cm2": {"Sm": 3.63}, "method": "Learned potentials made this structure. NEP89 quenched the two films, and PET-MAD relaxed them, and then, with every mass set to 25 u, melted the middle of the stack at 5000 K, held it at 3200 K for 4.5 ps, cooled it to 1400 K in 9 ps and then to 100 K, and relaxed it. r²SCAN in our DFT code at 500 eV (PAW, Γ point, dipole correction) then relaxed it for up to 12 steps, towards 0.12 eV/Å. Atoms tagged 0 stayed where the potentials put them, and those tagged 2 moved as one body. The undoped stacks' and crystalline oxides' values were calculated beforehand in our DFT code, with the same PAW files. A threshold shift is the vacuum step of a blank, which is the same stack with a layer of HfO₂, less this stack's. The learned potential is poor for open 4f shells, so it melted Y in place of Sm, and only the DFT relaxation tells the two apart. There Sm is trivalent, with its 4f electrons held in the core, so their levels are left out of the gap. The blank's layer has as many cations as this one. What HSE06 adds to the blank is taken from a blank with eight. No cell was tested for whether bonds still join the silica to the hafnia.", "check_against_measurements": "At this dose the method failed its check. With La, Al and Y, mean shifts from the blank were 0.165 V off, where predicting no shift gives 0.166, though the three came out in the measured order. From the stack with no layer, which wasn't the check's zero, they were 0.05 V off. The measured values were interpolated or scaled from other doses, and the other elements and quantities are unchecked at this one. No measured shift was compared for Sm.", "limits": "There is no silicon channel, gate metal or fixed charge, and the layer was put at the interface by hand. The potentials have no explicit long-range electrostatics. PET-MAD's energies favour large dipoles more than r²SCAN's do, so it probably exaggerates differences between layers. The slab's free faces can set its gap. The melt's height is fixed by an assumed volume for each oxide, which the added thickness mostly repeats.", "note": "This is one small glass. Its step scatters from glass to glass by 0.6 to 1.2 V, depending on the layer, so only the mean of many is a prediction. A state's shares are as our DFT code divides it among the atoms, and another division would give other shares.", "caution": "Some of these results are doubtful; see the notes after them.", "zero_of_the_shifts": "The blank only adds HfO₂ to HfO₂, which should shift nothing, yet its vacuum step lies 0.21 ± 0.05 V from that of the stack with no layer, for an unknown cause. So the zero of these shifts is unsure by about that much, and those from the blank were mostly more negative than the measured ones.", "threshold_shift_of_all_cells_V": {"mean": -0.344, "standard_error": 0.074, "cells": 128, "mean_from_the_stack_with_no_layer": -0.13}, "r2SCAN": {"vacuum_step_hafnia_less_silica_eV": -0.387, "slab_gap_eV": 4.037, "highest_filled_state_shares": {"O": 0.94, "Si": 0.0, "Hf": 0.06, "Sm": 0.0}, "lowest_empty_state_shares": {"O": 0.5, "Si": 0.05, "Hf": 0.17, "Sm": 0.29}, "threshold_shift_V": -1.984, "largest_force_left_eV_per_angstrom": 0.087, "dopants": {"Sm": {"effective_coordination_number": 4.87, "oxygen_bond_angstrom": 2.293, "share_of_its_oxygens_on_Si": 0.72, "share_of_its_oxygens_on_Hf": 0.67}}, "Si_O_Si_bridges": 37, "oxygens_on_one_Si": 22, "O_O_bonds": 0}, "structure_from_the_learned_potentials": {"cell_angstrom": [10.5, 10.5, 28.0], "elements": "O O Si O Si Si Si O O O O Si O O O O O O O Si O Si O Si O Si Si O O Si O Si O O O O O Si O O Si O Si Si O O Si O O O O Si Si O O O Si O Si O O O O O O O O Si O Si Si O O O O O Hf O O Hf Hf Hf O O Hf O O O O O Hf O O Hf Hf Hf Hf O O O O O Hf O Hf O O O Hf O O O O O O O Hf Hf Hf Hf Hf O Hf Hf O O O O O O Hf O O Hf O O O Hf O O Hf O O O O Sm O O O Sm Sm Sm O O", "tags": "1010111001001001011010101001001001000011101110100000010011100111011000101121211111112112222112121211112112212112222211111121211111112111122111111111111111", "positions_angstrom": [[3.447, 1.234, 9.826], [4.858, 1.587, 7.495], [4.869, 6.713, 9.382], [4.294, 5.002, 6.573], [0.858, 1.48, 12.78], [3.329, 0.971, 11.42], [1.058, 10.091, 18.09], [9.667, 4.363, 5.978], [8.791, 8.791, 8.121], [4.817, 1.201, 12.021], [9.619, 6.216, 7.641], [8.195, 3.984, 6.599], [4.078, 5.681, 10.396], [8.882, 0.385, 5.027], [7.023, 5.058, 6.242], [0.984, 5.16, 14.442], [2.601, 3.229, 5.762], [8.109, 1.268, 11.98], [2.187, 2.046, 11.984], [2.325, 1.642, 5.863], [7.676, 6.317, 14.712], [7.65, 1.052, 5.872], [2.853, 9.986, 11.909], [9.894, 7.629, 8.378], [5.885, 8.979, 12.718], [5.708, 5.776, 6.83], [1.197, 8.036, 6.102], [10.011, 6.423, 12.458], [0.794, 8.129, 7.699], [0.125, 5.529, 6.547], [5.567, 7.831, 10.312], [8.999, 10.402, 8.127], [2.305, 1.253, 7.466], [6.163, 7.934, 17.437], [0.942, 1.291, 5.12], [7.701, 0.554, 7.424], [5.988, 5.991, 8.418], [3.509, 1.893, 8.372], [9.554, 2.731, 10.307], [7.696, 7.265, 11.615], [3.786, 5.978, 12.008], [0.524, 9.231, 5.249], [6.134, 7.693, 11.835], [7.861, 0.067, 14.898], [0.08, 2.86, 13.133], [8.339, 3.732, 8.195], [6.569, 5.143, 15.085], [3.242, 3.494, 8.382], [4.696, 9.592, 6.939], [5.389, 7.23, 6.169], [7.774, 2.646, 5.82], [4.857, 0.524, 6.237], [4.173, 8.086, 6.846], [8.986, 5.21, 10.35], [3.883, 7.493, 8.34], [3.593, 0.827, 5.254], [8.361, 3.78, 9.82], [1.043, 8.526, 18.523], [9.07, 6.605, 11.126], [1.544, 5.079, 7.207], [6.196, 0.616, 5.339], [0.114, 0.554, 11.633], [2.38, 6.83, 11.978], [9.992, 7.53, 10.064], [0.556, 6.672, 5.481], [9.085, 0.253, 9.666], [1.874, 2.974, 15.803], [10.387, 0.167, 5.606], [2.803, 8.039, 5.986], [2.924, 4.26, 6.977], [9.264, 1.234, 10.923], [10.269, 0.291, 7.217], [2.777, 2.9, 20.264], [8.636, 1.146, 20.035], [6.206, 4.55, 21.15], [7.453, 3.048, 18.554], [1.932, 6.297, 22.126], [5.199, 6.324, 19.654], [6.608, 0.832, 14.186], [1.695, 6.689, 18.387], [9.685, 6.511, 14.784], [5.552, 2.978, 17.517], [5.201, 6.541, 12.546], [8.564, 8.094, 20.04], [9.617, 1.048, 21.904], [5.167, 2.695, 19.603], [9.6, 7.87, 16.296], [6.205, 1.05, 21.157], [8.403, 2.798, 22.251], [3.261, 8.049, 22.088], [7.094, 6.303, 20.531], [1.75, 0.788, 18.887], [2.694, 5.958, 16.687], [1.932, 9.794, 22.13], [4.224, 8.124, 20.276], [7.095, 2.799, 20.532], [3.05, 1.296, 16.014], [8.401, 6.292, 22.247], [4.354, 4.566, 18.167], [9.778, 2.789, 17.543], [0.087, 5.618, 18.347], [9.961, 10.235, 17.622], [9.619, 4.549, 21.892], [7.351, 9.553, 16.068], [4.785, 6.421, 17.454], [3.257, 1.046, 22.078], [0.18, 2.79, 21.188], [4.515, 9.931, 15.692], [7.095, 9.8, 20.535], [8.617, 4.57, 20.152], [2.654, 6.222, 20.157], [8.4, 9.794, 22.257], [0.179, 6.296, 21.191], [0.179, 9.794, 21.2], [6.204, 8.05, 21.158], [0.892, 4.543, 22.964], [4.24, 4.453, 20.29], [3.603, 1.037, 19.907], [10.448, 9.692, 15.346], [8.886, 4.618, 18.015], [4.909, 10.377, 13.748], [7.716, 6.28, 18.476], [9.617, 8.049, 21.9], [8.199, 8.136, 17.802], [3.259, 4.55, 22.076], [6.648, 1.29, 17.052], [4.203, 1.164, 17.742], [2.851, 9.674, 20.364], [8.966, 1.104, 15.615], [4.332, 3.098, 15.869], [3.07, 4.601, 15.243], [5.152, 9.815, 19.438], [0.892, 1.048, 22.973], [8.538, 1.261, 17.911], [9.454, 4.972, 16.017], [3.607, 7.793, 18.262], [0.638, 8.174, 14.232], [1.931, 2.795, 22.125], [0.89, 8.043, 22.972], [7.506, 9.907, 18.541], [5.653, 10.007, 17.351], [6.831, 4.466, 16.591], [5.004, 5.75, 15.42], [3.467, 1.167, 14.164], [8.889, 9.659, 14.038], [1.16, 8.628, 12.195], [1.672, 10.256, 16.523], [0.901, 0.543, 14.089], [3.324, 4.741, 13.014], [1.09, 4.729, 12.415], [10.275, 3.071, 15.407], [6.51, 2.571, 12.401], [6.972, 3.527, 10.529], [6.604, 4.038, 13.937]]}, "structure_after_r2SCAN": {"cell_angstrom": [10.5, 10.5, 28.0], "elements": "O O Si O Si Si Si O O O O Si O O O O O O O Si O Si O Si O Si Si O O Si O Si O O O O O Si O O Si O Si Si O O Si O O O O Si Si O O O Si O Si O O O O O O O O Si O Si Si O O O O O Hf O O Hf Hf Hf O O Hf O O O O O Hf O O Hf Hf Hf Hf O O O O O Hf O Hf O O O Hf O O O O O O O Hf Hf Hf Hf Hf O Hf Hf O O O O O O Hf O O Hf O O O Hf O O Hf O O O O Sm O O O Sm Sm Sm O O", "tags": "1010111001001001011010101001001001000011101110100000010011100111011000101121211111112112222112121211112112212112222211111121211111112111122111111111111111", "positions_angstrom": [[3.564, 1.138, 9.768], [4.858, 1.587, 7.495], [4.926, 6.777, 9.367], [4.294, 5.002, 6.573], [1.209, 1.592, 12.593], [3.714, 1.032, 11.375], [1.517, 10.417, 17.956], [9.667, 4.363, 5.978], [8.791, 8.791, 8.121], [5.23, 1.292, 11.82], [9.619, 6.216, 7.641], [8.195, 3.984, 6.599], [4.19, 5.743, 10.4], [8.882, 0.385, 5.027], [7.023, 5.058, 6.242], [1.122, 5.367, 14.292], [2.601, 3.229, 5.762], [8.545, 1.497, 12.013], [2.586, 2.12, 11.899], [2.325, 1.642, 5.863], [7.967, 6.699, 14.642], [7.65, 1.052, 5.872], [3.38, 10.075, 12.053], [9.894, 7.629, 8.378], [6.287, 9.104, 12.572], [5.708, 5.776, 6.83], [1.197, 8.036, 6.102], [10.187, 6.706, 12.438], [0.794, 8.129, 7.699], [0.125, 5.529, 6.547], [5.651, 7.935, 10.226], [8.999, 10.402, 8.127], [2.305, 1.253, 7.466], [6.582, 8.19, 17.372], [0.942, 1.291, 5.12], [7.701, 0.554, 7.424], [5.988, 5.991, 8.418], [3.509, 1.893, 8.372], [9.82, 2.736, 10.06], [7.798, 7.164, 11.4], [3.981, 6.142, 11.992], [0.524, 9.231, 5.249], [6.332, 7.794, 11.707], [8.267, 0.166, 14.714], [0.424, 2.953, 12.936], [8.339, 3.732, 8.195], [6.9, 5.513, 15.036], [3.242, 3.494, 8.382], [4.696, 9.592, 6.939], [5.389, 7.23, 6.169], [7.774, 2.646, 5.82], [4.857, 0.524, 6.237], [4.173, 8.086, 6.846], [9.458, 5.181, 10.432], [3.883, 7.493, 8.34], [3.593, 0.827, 5.254], [8.636, 3.851, 9.797], [1.529, 8.841, 18.35], [9.265, 6.659, 11.096], [1.544, 5.079, 7.207], [6.196, 0.616, 5.339], [0.48, 0.702, 11.386], [2.614, 7.024, 11.966], [10.089, 7.586, 10.007], [0.556, 6.672, 5.481], [9.12, 0.256, 9.672], [2.226, 3.19, 15.569], [10.387, 0.167, 5.606], [2.803, 8.039, 5.986], [2.924, 4.26, 6.977], [9.538, 1.313, 10.816], [10.269, 0.291, 7.217], [3.238, 3.195, 20.166], [9.08, 1.462, 19.91], [6.668, 4.864, 21.039], [7.89, 3.37, 18.409], [2.393, 6.61, 22.016], [5.691, 6.605, 19.523], [6.963, 0.858, 14.042], [2.209, 7.002, 18.256], [9.989, 6.807, 14.723], [5.959, 3.302, 17.442], [5.403, 6.696, 12.485], [9.013, 8.446, 19.942], [10.078, 1.361, 21.794], [5.626, 3.008, 19.494], [10.005, 8.14, 16.28], [6.666, 1.363, 21.046], [8.864, 3.111, 22.14], [3.722, 8.362, 21.977], [7.556, 6.616, 20.421], [2.232, 1.093, 18.75], [3.072, 6.244, 16.528], [2.393, 10.107, 22.019], [4.681, 8.41, 20.156], [7.556, 3.112, 20.421], [3.508, 1.615, 15.887], [8.862, 6.606, 22.136], [4.65, 4.853, 18.093], [10.201, 3.04, 17.414], [0.699, 5.772, 18.309], [10.414, 10.56, 17.527], [10.08, 4.862, 21.781], [7.774, 9.767, 15.978], [5.241, 6.63, 17.278], [3.718, 1.359, 21.967], [0.641, 3.103, 21.077], [4.883, 10.109, 15.585], [7.556, 10.113, 20.424], [9.071, 4.835, 20.072], [3.138, 6.572, 20.068], [8.861, 10.107, 22.147], [0.64, 6.609, 21.08], [0.64, 10.107, 21.089], [6.665, 8.363, 21.048], [1.353, 4.856, 22.854], [4.689, 4.773, 20.188], [4.071, 1.34, 19.81], [10.842, 9.912, 15.331], [9.472, 4.906, 18.011], [5.198, 10.445, 13.618], [8.284, 6.573, 18.424], [10.078, 8.362, 21.789], [8.593, 8.424, 17.714], [3.72, 4.863, 21.966], [7.065, 1.605, 16.896], [4.654, 1.467, 17.612], [3.316, 9.98, 20.256], [9.383, 1.225, 15.401], [4.693, 3.431, 15.8], [3.395, 4.848, 15.13], [5.597, 10.115, 19.306], [1.352, 1.362, 22.863], [8.934, 1.546, 17.798], [9.697, 5.297, 16.003], [4.08, 8.03, 18.142], [1.046, 8.315, 14.309], [2.392, 3.108, 22.014], [1.352, 8.356, 22.861], [7.928, 10.225, 18.419], [6.075, 10.287, 17.217], [6.934, 5.054, 16.646], [5.297, 6.07, 15.177], [4.037, 1.5, 14.061], [9.313, 9.698, 13.924], [1.389, 8.917, 12.261], [2.082, 10.597, 16.365], [1.3, 0.524, 13.795], [3.55, 4.898, 12.977], [1.268, 4.937, 12.19], [10.545, 3.365, 15.22], [6.815, 2.756, 12.504], [7.292, 3.746, 10.607], [7.181, 4.259, 14.083]]}, "notes_on_the_results": {"known_limit": "Where our DFT code holds a lanthanide's 4f shell in the core, it uses pslibrary's PAW files with an added f projector. That projector was set by agreement with VASP, so a repeat in VASP isn't wholly independent. "}, "run_times": ["melt and quench of 2 cells with the learned potential PET-MAD, 64 runs (154 atoms): 2,962 to 6,970 s each on 4 vCPUs (AMD EPYC).", "r²SCAN relaxation in our DFT code, 128 runs (154 atoms): 125 to 928 s each on 16 vCPUs (AMD EPYC, Intel Xeon).", "HSE06 single point in our DFT code, 4 runs (154 atoms): 391 to 704 s each on 16 vCPUs (AMD EPYC, Intel Xeon)."]}